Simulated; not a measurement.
{"formula": "Sr7Hf(BO3)6", "space_group": "R-3", "property": "point defect", "of": {"defect": "O vacancy", "site": ["O", "18f", 0.0067, 0.7428, 0.7992]}, "method": {"name": "HSE06 supercell at one k-point, with the atoms held where r²SCAN left them after a search in PBEsol, and corrected for its size", "program": "VASP 6.6.1, with our DFT code for the band gap and the permittivities, and pydefect 0.10.1 for the correction", "known_error": "Seven anion vacancies' levels were 0.5 eV from measured ones on average."}, "notes": ["The remaining notes are on the crystal's structure and ground state.", "The gap in r²SCAN is typically 20 to 30% too narrow, by our tests."], "caution": "Some of these results are doubtful; see the notes after them.", "values": {"host_band_gap_eV": 6.12, "stable_charges": [2, 1, 0, -1], "transition_levels": [{"charges": "+2/+1", "above_valence_band_eV": 3.07, "below_conduction_band_eV": 3.05}, {"charges": "+1/0", "above_valence_band_eV": 3.48, "below_conduction_band_eV": 2.65}, {"charges": "0/-1", "above_valence_band_eV": 5.81, "below_conduction_band_eV": 0.32}]}, "structure": {"cell": {"a": 12.497, "c": 9.413}, "sites": [["Sr", "3a", 0, 0, 0], ["Sr", "18f", 0.0406, 0.4628, 0.316], ["Hf", "3b", 0, 0, 0.5], ["B", "18f", 0.0553, 0.1988, 0.2429], ["O", "18f", 0.0067, 0.7428, 0.7992], ["O", "18f", 0.0399, 0.1561, 0.3844], ["O", "18f", 0.0475, 0.8669, 0.1581]], "relaxed_in": "r²SCAN", "starting_structure": "a calculated one from the Materials Cloud three-dimensional crystals database, as copied in the data set Massive Atomic Diversity"}, "ground_state": {"method": "r²SCAN", "program": "our DFT code", "energy_above_hull_meV_per_atom": 0, "magnetic_order": "none"}, "notes_on_the_results": {"notes": ["Charges from +2 to −2 were calculated, in a supercell of 64 atoms whose images lie 9.6 Å apart. There, at one mean-value k-point, away from Γ, VASP relaxed eleven defect structures with PBEsol, and then, with r²SCAN, the best at each charge that the defect held. A relaxation stops, often at its first step in the second functional, once it is predicted to gain under 4 meV more in the first or 8 meV in the second, and that gain is counted. One that runs out of steps may have up to 50 meV left. The size correction (after Kumagai and Oba) uses a static permittivity of 10.5 to 11.1 by axis. Of three sites it is on the one that is lowest at a charge of +2, by 0.05 and 0.44 eV in PBEsol. Its other charges were started only there, and on another site its levels may differ.", "VASP then ran HSE06 on five of the defect's structures and on the perfect cell, with the atoms held. Those are the states that were stable in r²SCAN or might become so, and the hybrid hasn't tested any other charge. The valence-band top is the perfect cell's highest level, moved by r²SCAN's step from its k-point to the true top, and the gap of 6.1 eV is HSE06's by our DFT code. These values leave out spin–orbit coupling, which hardly changes the ground state's gap.", "As the Fermi level rises through the gap, the defect's charge goes from +2 to +1, then 0, then −1. (+2/+1) lies 3.07 eV above the valence-band top and 3.05 eV below the conduction-band bottom. (+1/0) lies 3.48 eV above the valence-band top and 2.65 eV below the conduction-band bottom. (0/−1) lies 5.81 eV above the valence-band top and 0.32 eV below the conduction-band bottom.", "Counting from the valence-band top, the study from r²SCAN's energies, in the same gap, has (+2/+1) at 2.97 eV; (+1/0) at 3.54 eV; (0/−1) at 5.73 eV.", "At a charge of +2, its nearest B (at first 1.36 Å away) moves about 0.4 Å outwards. At a charge of +1, with one unpaired electron and 68% of the atoms' spin on one B and one O, one O atom nearby moves 2.1 Å, into the empty site (so that the vacancy is then on that atom's site), and then has 1 B at 1.31 Å. At a charge of 0, its nearest B (at first 1.36 Å away) moves about 0.15 Å inwards. At a charge of −1, with one unpaired electron and 63% of the atoms' spin on one B, one Hf and one O, its nearest B (at first 1.36 Å away) moves about 0.1 Å inwards.", "At a charge of +1 the vacancy has moved from the site that is named to a neighbouring one, which may be of another kind. Only the nearest neighbours are listed, so longer bonds may be left out.", "In the study in r²SCAN, the last electron at a charge of −1 is bound hardly more deeply, if at all, than one that traps itself in the perfect crystal, which gains 0.88 eV with its self-interaction avoided. So it may belong or pass to the host, and that charge may not be stable. HSE06 often makes so wide a gap too narrow, by a few tenths of an eV or, in the widest, by over 2 eV, so levels may lie further from one edge or both than is given, and one just inside the true gap may be missed."]}, "run_times": {"this_property": ["Our DFT code, HSE06 single point with band energies (32 atoms, 3×3×3 k-mesh, bands at 1 k-point): 1.9 min on 16 vCPUs (AMD EPYC).", "Our DFT code, r²SCAN single point with band energies (32 atoms, 54 k-points, bands at 4 k-points): 10 s on 16 vCPUs (AMD EPYC).", "Our DFT code, r²SCAN DFPT Γ-point phonons, permittivity and Born charges with their ground state (32 atoms, 3×3×3 k-mesh, further k-points of its own for the field's response): 76 s on 16 vCPUs (AMD EPYC).", "pydefect, finite-size charge corrections, 18 runs: 2 to 3 s each on 4 vCPUs, summing to 39 s.", "Its runs, timed or not, include those on the perfect crystal, and the semilocal search for the defect's structures."]}}